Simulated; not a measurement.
{"formula": "La2MnZnAs2O2", "space_group": "P-4m2", "property": "band gap", "method": {"name": "HSE06, without phonons or spin–orbit coupling", "program": "dft", "known_error": "In our tests on 44 magnetic insulators of 3d metals, HSE06 missed the measured gap, mostly an edge of absorption, by 0.7 eV on average, and was usually too wide."}, "notes": ["Whether the gap is direct is judged in the zone of the magnetic cell, which is twice as large as the crystal's primitive cell and folds its bands.", "The remaining notes are on the crystal's structure and ground state.", "r²SCAN can choose the wrong magnetic order, or give one to a crystal that really has none."], "values": {"band_gap_eV": 1.92, "gap_type": "indirect", "least_direct_gap_eV": 1.96}, "structure": {"cell": {"a": 4.101, "c": 9.112}, "sites": [["La", "2g", 0, 0.5, 0.367], ["Mn", "1a", 0, 0, 0], ["Zn", "1b", 0.5, 0.5, 0], ["As", "2g", 0, 0.5, 0.8327], ["O", "1c", 0.5, 0.5, 0.5], ["O", "1d", 0, 0, 0.5]], "relaxed_in": "r²SCAN", "starting_structure": "a calculated one from the Open Quantum Materials Database"}, "ground_state": {"method": "r²SCAN", "program": "dft", "energy_above_hull_meV_per_atom": 0, "band_gap_eV": 1.44, "magnetic_order": "antiferromagnetic"}, "run_times": {"this_property": ["HSE06 single point with band energies (16 atoms, 32 k-points, bands at 2 k-points, spin-polarised): 59 s on 16 vCPUs (AMD EPYC).", "PBEsol+U single point (16 atoms, 9 k-points, spin-polarised): 10 s on 4 vCPUs (AMD EPYC).", "HSE06 single point (16 atoms, 32 k-points, spin-polarised): 32 s on 16 vCPUs (AMD EPYC).", "Together these used 25 vCPU-minutes."]}}